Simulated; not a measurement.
{"material": "amorphous Al₀.₅Ge₀.₅O₁.₂₇N₀.₃₂ on GaN", "family": "amorphous insulators on GaN and silicon carbide", "design": {"channel": "GaN", "host": "Al", "guest": "Ge", "share": 0.5, "nitrogen": 0.2}, "what": "one cell of amorphous Al₀.₅Ge₀.₅O₁.₂₇N₀.₃₂", "formula": "Al23Ge23N15O58", "method": "Quenched from the melt with the learned potential PET-MAD, which also gave the vibrations, and relaxed with its cell in r²SCAN (our DFT code). The gap with vibrations is from one snapshot, so its difference from the gap at rest is noisy. A gap is at Γ. It passes over one filled level for every 20 anions, and up to as many empty ones that are spread over fewer than ten atoms. The optical permittivity is from r²SCAN in VASP.", "check_against_measurements": {"summary": "Barriers for holes were compared with 18 photoemission values from three groups, mostly of simple oxides on GaN. A change of insulator within one group's values was 0.63 eV off, against 1.03 eV for predicting no change, but among the metal oxides alone it was hardly better than predicting no change. Barriers for electrons failed the same check (1.6 eV off, no better than no change), and oxynitrides, the interface's own dipole and the other properties are unchecked.", "properties": {"barrier for holes": {"bar": "missed, with an error in a change of 0.63 eV, where 0.5 was allowed and predicting no change gives 1.03", "least_change_taken_as_resolved": "0.65 eV"}}, "failed": {"barrier for electrons": "an error in a change of 1.63 eV, against a bar of 0.50 and 1.60 for predicting no change"}}, "known_limit": "Against 12 measured cases on GaN and SiC, ten of this method's conduction edges were within about 0.8 eV, as often high as low. MgO's was about 3 eV too low, and that of an oxide of Al and Ti 1.5 eV too high. So a change in the barrier for electrons between insulators was no better than predicting none.", "caveats": ["By our own rule, a cell is partly crystallised if its cations' strongest Bragg peak is over half a perfect crystal's. Glassy ones have 0.15 to 0.4 of it, and some lie between.", "The hybrid's gaps of these glasses can miss those of real films by about 2 eV either way. Silica's is 9.9 eV against a measured 8.9 (Afanas'ev and Stesmans, 2000), and MgO's barriers on GaN are 2.3 eV for holes and 0.1 for electrons, against a measured 1.2 and 2.8 (Supardan and colleagues, 2019)."], "quench_ps": 14.7, "partly_crystallised": false, "density_g_cm3": 3.554, "optical_permittivity_zz": 3.01, "gap_ev": {"r2scan": 3.242, "hse06": 4.259, "dielectric_dependent_pbe0": 5.788, "dielectric_dependent_pbe0_with_vibrations": 5.437}, "cations": {"Al": {"anions_around": 4.391, "median_bond_angstrom": 1.823}, "Ge": {"anions_around": 4.13, "median_bond_angstrom": 1.794}}, "largest_force_left_ev_angstrom": 0.033, "structure_from_learned_potential": {"lattice_angstrom": [[11.727, 0.0, 0.0], [0.0, 11.727, 0.0], [0.0, 0.0, 11.727]], "sites_fractional": [["O", 0.1304, 0.5523, 0.9892], ["Al", 0.2254, 0.1602, 0.399], ["Ge", 0.0255, 0.3199, 0.5074], ["Al", 0.5937, 0.7545, 0.0782], ["Ge", 0.8647, 0.1955, 0.8586], ["O", 0.2889, 0.0253, 0.4333], ["O", 0.6256, 0.6312, 0.1506], ["O", 0.5286, 0.0184, 0.4885], ["O", 0.8459, 0.202, 0.3195], ["Ge", 0.7202, 0.4361, 0.8181], ["N", 0.6636, 0.3923, 0.1645], ["Ge", 0.2356, 0.7328, 0.7645], ["O", 0.7809, 0.0687, 0.9196], ["N", 0.6508, 0.3523, 0.688], ["Ge", 0.2582, 0.5425, 0.0635], ["Al", 0.6097, 0.0818, 0.605], ["O", 0.3604, 0.0682, 0.0907], ["Al", 0.9693, 0.6089, 0.4275], ["N", 0.3816, 0.6981, 0.5352], ["Ge", 0.1866, 0.6519, 0.287], ["O", 0.6926, 0.9521, 0.6049], ["N", 0.438, 0.1516, 0.8566], ["N", 0.448, 0.2998, 0.0783], ["O", 0.382, 0.9907, 0.667], ["O", 0.7103, 0.1664, 0.5235], ["N", 0.7262, 0.9811, 0.3438], ["Ge", 0.5899, 0.344, 0.032], ["O", 0.2092, 0.7807, 0.3796], ["Ge", 0.0774, 0.6879, 0.9521], ["N", 0.0331, 0.6458, 0.2873], ["O", 0.204, 0.0685, 0.8129], ["O", 0.6129, 0.9326, 0.8347], ["Ge", 0.8091, 0.921, 0.9891], ["O", 0.7036, 0.8496, 0.0621], ["O", 0.8441, 0.7731, 0.2607], ["O", 0.416, 0.8522, 0.3325], ["O", 0.6007, 0.2036, 0.3139], ["O", 0.4719, 0.8342, 0.1164], ["Al", 0.8077, 0.449, 0.4354], ["Ge", 0.7765, 0.2624, 0.6216], ["O", 0.654, 0.4064, 0.4352], ["O", 0.6287, 0.2369, 0.9302], ["Ge", 0.3455, 0.0372, 0.7999], ["Al", 0.5729, 0.435, 0.5687], ["Al", 0.747, 0.627, 0.6199], ["O", 0.1927, 0.9741, 0.2322], ["Al", 0.1292, 0.1175, 0.9303], ["Al", 0.8536, 0.6966, 0.8013], ["Ge", 0.4807, 0.6714, 0.6525], ["O", 0.4461, 0.387, 0.3024], ["O", 0.1922, 0.7705, 0.9018], ["O", 0.6078, 0.7765, 0.454], ["O", 0.2753, 0.2061, 0.2594], ["Al", 0.5286, 0.2417, 0.7494], ["O", 0.4896, 0.1858, 0.6153], ["N", 0.158, 0.3811, 0.5775], ["Ge", 0.5979, 0.3475, 0.2989], ["Al", 0.3317, 0.4937, 0.7935], ["O", 0.8526, 0.5907, 0.0953], ["O", 0.9904, 0.6691, 0.8382], ["O", 0.4693, 0.5547, 0.7588], ["O", 0.5824, 0.7672, 0.7139], ["Al", 0.512, 0.573, 0.9069], ["Al", 0.214, 0.1063, 0.147], ["O", 0.3633, 0.5301, 0.9467], ["Al", 0.0432, 0.9872, 0.1563], ["Al", 0.7211, 0.135, 0.3688], ["N", 0.8733, 0.3445, 0.5373], ["O", 0.4861, 0.6062, 0.341], ["O", 0.3988, 0.9254, 0.9043], ["O", 0.3505, 0.352, 0.7413], ["Ge", 0.307, 0.339, 0.5938], ["O", 0.8103, 0.5113, 0.3011], ["Ge", 0.453, 0.9588, 0.0478], ["O", 0.9984, 0.1761, 0.9076], ["Ge", 0.7348, 0.5343, 0.174], ["Al", 0.7084, 0.8639, 0.7245], ["N", 0.4187, 0.432, 0.5335], ["Ge", 0.8306, 0.9241, 0.2506], ["O", 0.8597, 0.1748, 0.7105], ["O", 0.0148, 0.4567, 0.4229], ["O", 0.0171, 0.7586, 0.07], ["Al", 0.642, 0.9187, 0.4594], ["O", 0.1836, 0.8063, 0.6493], ["Al", 0.147, 0.5034, 0.4867], ["Al", 0.2196, 0.7331, 0.5261], ["O", 0.9698, 0.9856, 0.3065], ["Al", 0.5009, 0.8248, 0.8356], ["N", 0.0734, 0.1966, 0.4267], ["Al", 0.3499, 0.3256, 0.1994], ["O", 0.2566, 0.4281, 0.1521], ["O", 0.3851, 0.754, 0.7653], ["O", 0.8255, 0.3393, 0.8757], ["O", 0.637, 0.13, 0.7496], ["Ge", 0.3942, 0.5054, 0.3993], ["O", 0.0932, 0.6402, 0.5174], ["O", 0.131, 0.0157, 0.0371], ["Ge", 0.4713, 0.7408, 0.4109], ["O", 0.5418, 0.7146, 0.9381], ["O", 0.0598, 0.1442, 0.1888], ["O", 0.5746, 0.0434, 0.0337], ["N", 0.2481, 0.5389, 0.3759], ["Ge", 0.6226, 0.0815, 0.8951], ["O", 0.6028, 0.5835, 0.5842], ["N", 0.6117, 0.4593, 0.9308], ["Al", 0.2802, 0.9107, 0.3353], ["O", 0.2286, 0.2103, 0.0118], ["O", 0.8381, 0.586, 0.5038], ["Al", 0.3962, 0.076, 0.5407], ["O", 0.8173, 0.8409, 0.8576], ["O", 0.2601, 0.6645, 0.155], ["O", 0.3049, 0.2072, 0.5196], ["Ge", 0.9363, 0.6869, 0.1768], ["O", 0.8049, 0.7582, 0.6668], ["Ge", 0.3798, 0.1962, 0.9925], ["Ge", 0.98, 0.1425, 0.3171], ["N", 0.7711, 0.5676, 0.7648], ["O", 0.2296, 0.5841, 0.7399], ["N", 0.8942, 0.9609, 0.1095]]}, "structure_after_r2scan": {"lattice_angstrom": [[11.573, 0.152, 0.011], [0.152, 11.913, -0.095], [0.011, -0.095, 11.626]], "sites_fractional": [["O", 0.128, 0.5483, 0.9897], ["Al", 0.2261, 0.1591, 0.3973], ["Ge", 0.0286, 0.3221, 0.5093], ["Al", 0.5962, 0.7575, 0.0802], ["Ge", 0.8607, 0.1954, 0.8582], ["O", 0.289, 0.0251, 0.4325], ["O", 0.6235, 0.6338, 0.151], ["O", 0.5307, 0.022, 0.4837], ["O", 0.8409, 0.1996, 0.3155], ["Ge", 0.7211, 0.4384, 0.8181], ["N", 0.6612, 0.3939, 0.1619], ["Ge", 0.2343, 0.7304, 0.768], ["O", 0.7788, 0.0705, 0.9171], ["N", 0.652, 0.3526, 0.6882], ["Ge", 0.2564, 0.5387, 0.0665], ["Al", 0.6124, 0.0828, 0.6026], ["O", 0.3638, 0.0731, 0.0926], ["Al", 0.9679, 0.6075, 0.43], ["N", 0.3811, 0.6988, 0.5367], ["Ge", 0.1844, 0.6508, 0.2912], ["O", 0.694, 0.9508, 0.6015], ["N", 0.4394, 0.1457, 0.8553], ["N", 0.4452, 0.3002, 0.0763], ["O", 0.3837, 0.9882, 0.663], ["O", 0.7113, 0.1662, 0.5216], ["N", 0.7242, 0.982, 0.3409], ["Ge", 0.586, 0.3476, 0.0284], ["O", 0.205, 0.7815, 0.3815], ["Ge", 0.0763, 0.6833, 0.9537], ["N", 0.0299, 0.6418, 0.2891], ["O", 0.2023, 0.0713, 0.8075], ["O", 0.6099, 0.9349, 0.8301], ["Ge", 0.8082, 0.9233, 0.987], ["O", 0.7065, 0.8482, 0.0597], ["O", 0.8418, 0.7769, 0.2604], ["O", 0.4146, 0.8448, 0.3342], ["O", 0.5977, 0.2058, 0.3097], ["O", 0.4757, 0.843, 0.1203], ["Al", 0.8103, 0.4482, 0.4332], ["Ge", 0.7778, 0.2627, 0.6191], ["O", 0.6556, 0.4056, 0.4331], ["O", 0.6187, 0.2422, 0.9193], ["Ge", 0.3457, 0.0352, 0.7975], ["Al", 0.575, 0.4354, 0.5697], ["Al", 0.745, 0.626, 0.621], ["O", 0.1954, 0.9744, 0.2304], ["Al", 0.1276, 0.1168, 0.9292], ["Al", 0.8531, 0.6969, 0.8009], ["Ge", 0.4796, 0.6719, 0.6554], ["O", 0.4446, 0.3875, 0.3015], ["O", 0.1936, 0.763, 0.9093], ["O", 0.6104, 0.7767, 0.4534], ["O", 0.2748, 0.2067, 0.2589], ["Al", 0.5299, 0.244, 0.7529], ["O", 0.4878, 0.1842, 0.6185], ["N", 0.161, 0.381, 0.5818], ["Ge", 0.5989, 0.3474, 0.2968], ["Al", 0.3368, 0.4936, 0.7944], ["O", 0.8504, 0.5901, 0.0937], ["O", 0.9931, 0.6694, 0.8346], ["O", 0.472, 0.5578, 0.7618], ["O", 0.5834, 0.7667, 0.7135], ["Al", 0.5126, 0.5783, 0.9114], ["Al", 0.2143, 0.1059, 0.146], ["O", 0.3643, 0.531, 0.9498], ["Al", 0.0456, 0.9883, 0.154], ["Al", 0.7172, 0.1334, 0.3662], ["N", 0.8736, 0.3443, 0.5362], ["O", 0.4899, 0.6013, 0.3448], ["O", 0.3979, 0.9274, 0.9058], ["O", 0.3625, 0.3518, 0.7442], ["Ge", 0.3129, 0.3367, 0.5943], ["O", 0.8105, 0.509, 0.2985], ["Ge", 0.4581, 0.9639, 0.0489], ["O", 0.9939, 0.175, 0.9129], ["Ge", 0.7324, 0.5327, 0.1716], ["Al", 0.7085, 0.8636, 0.7206], ["N", 0.42, 0.431, 0.535], ["Ge", 0.833, 0.9254, 0.2488], ["O", 0.8653, 0.1782, 0.7081], ["O", 0.0167, 0.4575, 0.4275], ["O", 0.0141, 0.7541, 0.0723], ["Al", 0.6418, 0.9175, 0.4552], ["O", 0.1791, 0.8053, 0.6551], ["Al", 0.1482, 0.5047, 0.4957], ["Al", 0.2163, 0.7343, 0.5285], ["O", 0.9717, 0.9872, 0.3059], ["Al", 0.5013, 0.8262, 0.8365], ["N", 0.0728, 0.1976, 0.4269], ["Al", 0.3468, 0.3246, 0.2008], ["O", 0.2509, 0.4264, 0.1541], ["O", 0.3845, 0.7554, 0.7678], ["O", 0.8228, 0.3383, 0.8791], ["O", 0.6426, 0.1309, 0.7462], ["Ge", 0.3951, 0.5048, 0.4011], ["O", 0.0909, 0.6415, 0.5211], ["O", 0.1344, 0.0158, 0.0342], ["Ge", 0.4734, 0.7365, 0.4128], ["O", 0.542, 0.7183, 0.9397], ["O", 0.0589, 0.1429, 0.1884], ["O", 0.5793, 0.0466, 0.0324], ["N", 0.2472, 0.5402, 0.381], ["Ge", 0.6184, 0.083, 0.8899], ["O", 0.6018, 0.5819, 0.584], ["N", 0.6129, 0.4637, 0.9334], ["Al", 0.2784, 0.9083, 0.3364], ["O", 0.2258, 0.2085, 0.0107], ["O", 0.836, 0.583, 0.5037], ["Al", 0.3965, 0.0761, 0.54], ["O", 0.8174, 0.8425, 0.8544], ["O", 0.2602, 0.6597, 0.1588], ["O", 0.3066, 0.2073, 0.5172], ["Ge", 0.9324, 0.6848, 0.1781], ["O", 0.8053, 0.7541, 0.6649], ["Ge", 0.3789, 0.1956, 0.9915], ["Ge", 0.9785, 0.142, 0.3178], ["N", 0.7717, 0.5683, 0.7669], ["O", 0.2338, 0.5838, 0.7376], ["N", 0.8954, 0.9614, 0.1071]]}, "run_times": ["r²SCAN and HSE06 on the channel's crystal in our DFT code (4 atoms): 11 s on 16 vCPUs (Intel Xeon).", "melt, quench and vibrations of the glass with PET-MAD, 6 runs (119 atoms): 2,036 to 2,453 s each on 4 vCPUs (AMD EPYC).", "r²SCAN relaxation of the glass in our DFT code, 6 runs (119 atoms): 156 to 549 s each on 16 vCPUs (AMD EPYC, Intel Xeon).", "levels of the glass in our DFT code, once with HSE06 and twice with dielectric-dependent PBE0, 6 runs (119 atoms): 254 to 769 s each on 16 vCPUs (AMD EPYC, Intel Xeon).", "melt and quench of the insulator on the channel with PET-MAD, 10 runs (306 atoms): 815 to 2,734 s each on 16 vCPUs (AMD EPYC, Intel Xeon).", "r²SCAN relaxation of the stack in our DFT code, 10 runs (396 atoms): 399 to 2,126 s each on 16 vCPUs (AMD EPYC, Intel Xeon)."]}